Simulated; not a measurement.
{"formula": "IrIn2", "space_group": "Fddd", "property": "vacancy", "of": {"defect": "Ir vacancy", "charge": 0}, "method": {"name": "r²SCAN supercell, relaxed in a fixed cell", "program": "dft", "known_error": "In 25 pure metals the vacancy's energy was 0.3 eV from the measured one on average and up to 1.1 eV off; no alloy or metallic compound was checked, and of magnetic compounds only two oxides, whose O vacancies were 0.3 and 0.9 eV too high."}, "notes": ["It is in a supercell of 48 atoms that repeats every 9.9 Å.", "In the compound the chemical potential of Ir is at most its element's, and wherever it is lower, the vacancy costs less by as much.", "The values leave out spin–orbit coupling.", "The remaining notes are on the crystal's structure and ground state.", "A real form can lie above another if it is made at high pressure or temperature. DFT can also misrank two forms, as r²SCAN puts rutile above anatase, and hcp Co above bcc."], "values": {"formation_energy_with_its_atom_put_in_its_element_eV": 0.79, "the_same_with_no_atom_moved_eV": 0.99, "element_as": "fcc Ir (space group Fm-3m)", "change_of_net_moment_muB": 0.0}, "structure": {"origin_choice": 2, "cell": {"a": 5.361, "b": 9.902, "c": 18.063}, "sites": [["Ir", "16g", 0.125, 0.125, 0.2563], ["In", "16f", 0.125, 0.2793, 0.125], ["In", "16g", 0.125, 0.125, 0.5389]], "relaxed_in": "r²SCAN", "starting_structure": "a calculated one from the Materials Project"}, "ground_state": {"method": "r²SCAN", "program": "dft", "energy_above_hull_meV_per_atom": 29, "magnetic_order": "none"}, "notes_on_the_results": {"notes": ["Relaxing moves the nearest atoms: 8 In by between 0.06 Å inwards and 0.09 Å outwards; 2 Ir by 0.11 Å inwards on average.", "A learned potential (PET-OMat) gave DFT its first guess, and found no other low minimum by pushing the atoms around this vacancy.", "The remaining notes are on the crystal's structure and ground state.", "The crystal lies 29 meV per atom above another structure of this formula, one from Alexandria in space group Fm-3m."]}, "run_times": {"this_property": ["The learned potential PET-OMat, relaxations of a supercell with a vacancy (47 atoms, 1 defect position): 22 s on 16 vCPUs (Intel Xeon).", "r²SCAN relaxation in a fixed cell, 2 runs (3×3×3 k-mesh): 5.0 min (48 atoms, 4 steps) and 5.6 min (47 atoms, 5 steps) on 16 vCPUs (AMD EPYC).", "r²SCAN single point, 5 runs: from 47 s (47 atoms, 3×3×3 k-mesh) to 4.7 min (47 atoms, 144 k-points) on 16 vCPUs (AMD EPYC), summing to 13 min.", "r²SCAN single point (12 atoms, 108 k-points): 11 s on 4 vCPUs (AMD EPYC).", "Together these used 6.4 vCPU-hours.", "Its runs, timed or not, include those on the perfect crystal, but not any shared ones behind its element's energy."]}}